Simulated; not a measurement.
{"formula": "Mg(H2PO4)2·4H2O", "space_group": "P-1", "property": "Bader charges", "method": {"name": "r²SCAN+rVV10, with Bader's analysis of the density", "program": "our DFT code", "known_error": "In our tests on over 100 crystals, our DFT code's and VASP's mean charges of an element differed by 0.01 e in the median, and by about 0.3 e at most, in perchlorates, where our DFT code's match a calculation with all the electrons."}, "notes": ["Sites are numbered by element in the order of the structure's list, and are given only where an element's atoms differ by 0.05 e or more.", "A Bader charge is not an oxidation state: in a salt it's usually smaller, and in an alloy it also counts how the atoms share the space.", "Our own script averages the atoms' charges, and gives any maximum of the density on a bond between two like atoms of a non-metal or metalloid to those atoms.", "The remaining notes are on the crystal's structure and ground state.", "The gap in r²SCAN+rVV10 is typically 20 to 30% too narrow, by our tests."], "values": {"mean_charges_e": {"Mg": 1.79, "H": 0.65, "P": 3.88, "O": -1.44}, "charges_of_unlike_sites_e": {"H1": 0.67, "H2": 0.66, "H3": 0.64, "H4": 0.65, "H5": 0.66, "H6": 0.65, "H7": 0.65, "H8": 0.64, "H9": 0.63, "H10": 0.61, "H11": 0.64, "H12": 0.67, "O1": -1.48, "O2": -1.58, "O3": -1.58, "O4": -1.57, "O5": -1.58, "O6": -1.47, "O7": -1.46, "O8": -1.26, "O9": -1.27, "O10": -1.29, "O11": -1.3, "O12": -1.49}, "mean_basin_volumes_Å3": {"Mg": 4.6, "H": 1.6, "P": 2.8, "O": 16.7}}, "structure": {"cell": {"a": 7.491, "b": 7.688, "c": 9.025, "alpha": 67.37, "beta": 85.49, "gamma": 73.72}, "sites": [["Mg", "2i", 0.1446, 0.2314, 0.2952], ["H", "2i", 0.0058, 0.3273, 0.7962], ["H", "2i", 0.1783, 0.7369, 0.8727], ["H", "2i", 0.172, 0.6287, 0.5089], ["H", "2i", 0.2128, 0.8705, 0.0955], ["H", "2i", 0.3227, -0.0072, 0.8537], ["H", "2i", 0.3017, 0.0424, 0.0686], ["H", "2i", 0.3228, 0.4434, 0.3853], ["H", "2i", 0.3369, 0.8287, 0.4341], ["H", "2i", 0.3612, 0.5018, 0.5997], ["H", "2i", 0.4059, 0.4265, 0.2265], ["H", "2i", 0.4734, 0.9604, 0.3763], ["H", "2i", 0.5126, 0.2561, 0.8683], ["P", "2i", 0.0893, 0.0988, 0.6884], ["P", "2i", 0.2397, 0.4345, 0.9152], ["O", "2i", 0.026, 0.7931, 0.2019], ["O", "2i", 0.0368, 0.9083, 0.7403], ["O", "2i", 0.0562, 0.2297, 0.5145], ["O", "2i", 0.0652, 0.5016, 0.8109], ["O", "2i", 0.2537, 0.2616, 0.0716], ["O", "2i", 0.2634, 0.6126, 0.9491], ["O", "2i", 0.3009, 0.0554, 0.7342], ["O", "2i", 0.3061, 0.5857, 0.4928], ["O", "2i", 0.3213, 0.9189, 0.0497], ["O", "2i", 0.3362, 0.3666, 0.317], ["O", "2i", 0.3434, 0.9644, 0.3965], ["O", "2i", 0.4107, 0.3799, 0.8115]], "relaxed_in": "r²SCAN+rVV10", "starting_structure": "a measured one from the Crystallography Open Database"}, "ground_state": {"method": "r²SCAN+rVV10", "program": "our DFT code", "energy_above_hull_meV_per_atom": 0, "magnetic_order": "none"}, "notes_on_the_results": {"notes": ["The remaining notes are on the crystal's structure and ground state.", "Its volume ends 5% smaller than in the measured structure from which it began. The calculation leaves out thermal and zero-point expansion."]}, "run_times": {"this_property": ["Our DFT code, r²SCAN+rVV10 single point with Bader charges (54 atoms, 100 k-points): 35 s on 16 vCPUs (AMD EPYC)."]}}